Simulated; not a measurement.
{"material": "amorphous SiO₂/largely crystalline HfO₂ with an oxide layer of 75% W and 25% Ce", "family": "dipole layers between amorphous silica and largely crystalline hafnia", "design": {"dopant": "W", "codopant": "Ce", "share": 25}, "added_cations_1e14_per_cm2": {"Ce": 1.81, "W": 5.44}, "method": "Learned potentials made this structure. NEP89 quenched the two films, and PET-MAD relaxed them, and then, with every mass set to 25 u, melted the middle of the stack at 5000 K, held it at 3200 K for 4.5 ps, cooled it to 1400 K in 9 ps and then to 100 K, and relaxed it. r²SCAN at 500 eV (PAW, Γ point, dipole correction) then relaxed it for up to 12 steps, towards 0.12 eV/Å. Atoms tagged 0 stayed where the potentials put them, and those tagged 2 moved as one body. The undoped stacks' and crystalline oxides' values were calculated beforehand in the DFT code, with the same PAW files. A threshold shift is the vacuum step of a blank, which is the same stack with a layer of HfO₂, less this stack's.", "check_against_measurements": "This method missed its check: for six elements, differences between mean shifts were 0.32 V off, where 0.25 was allowed and predicting no change gives 0.44. That supports a large change's direction, and not its size. The other quantities are unchecked. No measured shift was compared for Ce. No measured shift was compared for W.", "limits": "There is no silicon channel, gate metal or fixed charge, and the layer was put at the interface by hand. The potentials have no explicit long-range electrostatics. PET-MAD's energies favour large dipoles more than r²SCAN's do, so it probably exaggerates differences between layers. The slab's free faces can set its gap. The melt's height is fixed by an assumed volume for each oxide, which the added thickness mostly repeats.", "note": "This is one small glass. Its step scatters from glass to glass by 0.6 to 1.2 V, depending on the layer, so only the mean of many is a prediction. A state's shares are as the DFT code divides it among the atoms, and another division would give other shares.", "zero_of_the_shifts": "The blank only adds HfO₂ to HfO₂, which should shift nothing, yet its vacuum step lies 0.26 ± 0.05 V from that of the stack with no layer, for an unknown cause. So the zero of these shifts is unsure by about that much, and those from the blank were mostly more negative than the measured ones.", "threshold_shift_of_all_cells_V": {"mean": -0.38, "standard_error": 0.066, "cells": 123, "mean_from_the_stack_with_no_layer": -0.108}, "r2SCAN": {"vacuum_step_hafnia_less_silica_eV": -0.68, "slab_gap_eV": 1.079, "highest_filled_state_shares": {"Si": 0.0, "O": 0.96, "Hf": 0.04, "W": 0.0, "Ce": 0.0}, "lowest_empty_state_shares": {"Si": 0.0, "O": 0.03, "Hf": 0.0, "W": 0.0, "Ce": 0.96}, "threshold_shift_V": -0.587, "largest_force_left_eV_per_angstrom": 1.54, "dopants": {"Ce": {"effective_coordination_number": 4.37, "oxygen_bond_angstrom": 2.206, "share_of_its_oxygens_on_Si": 0.27, "share_of_its_oxygens_on_Hf": 0.55}, "W": {"effective_coordination_number": 4.48, "oxygen_bond_angstrom": 1.836, "share_of_its_oxygens_on_Si": 0.12, "share_of_its_oxygens_on_Hf": 0.48}}, "Si_O_Si_bridges": 45, "oxygens_on_one_Si": 6, "O_O_bonds": 0}, "structure_from_the_learned_potentials": {"cell_angstrom": [10.5, 10.5, 31.0], "elements": "Si O Si O O O O O O Si O O Si O O O Si O O O Si O O O Si O O O O O Si O Si Si Si Si Si Si O O O O O Si Si O O O Si O O Si O Si Si O O Si O Si O O O O Si O O O O O Si O O O O Hf O O O O Hf O O Hf O Hf Hf O O O O O Hf O Hf O Hf O Hf Hf Hf O Hf O Hf O Hf O Hf O O Hf O O Hf O Hf O O O O O O Hf Hf Hf Hf O O O O Hf O O O O O O O O O Hf O O O O W W O O O Ce W W O O O O O O O O O O W Ce O O O O O W O O", "tags": "110101100111101110000000111110101111000111001001001010011001101110010001122221121222121211112112111212122211222112112211121112211222222211112212111111111111111111111111111111", "positions_angstrom": [[7.672, 1.355, 14.342], [6.479, 0.736, 15.218], [9.562, 9.841, 6.785], [10.248, 6.69, 11.666], [8.583, 8.67, 6.177], [9.062, 4.142, 11.65], [9.994, 1.608, 12.181], [3.155, 3.699, 8.34], [9.185, 4.072, 6.08], [3.997, 5.436, 11.712], [1.47, 0.223, 9.844], [10.477, 9.39, 12.251], [7.872, 7.741, 9.92], [2.905, 9.26, 8.073], [3.607, 9.635, 10.8], [5.857, 3.154, 10.34], [2.405, 9.403, 9.68], [1.441, 1.63, 7.776], [7.373, 2.01, 6.26], [2.531, 6.176, 7.79], [7.741, 3.559, 6.711], [5.068, 5.57, 8.07], [2.299, 7.861, 5.849], [6.284, 1.317, 8.531], [10.084, 0.229, 13.053], [1.19, 2.833, 10.072], [9.269, 8.563, 10.105], [4.078, 3.841, 12.039], [6.835, 8.16, 11.117], [8.574, 0.166, 7.802], [6.52, 7.268, 12.473], [7.752, 3.458, 8.367], [3.672, 0.1, 12.158], [7.005, 2.485, 9.416], [4.622, 2.549, 11.188], [8.699, 2.564, 11.824], [7.122, 0.737, 7.275], [2.515, 6.272, 6.172], [0.587, 4.054, 7.795], [2.274, 1.028, 12.15], [3.512, 1.954, 10.161], [3.516, 5.627, 10.187], [2.121, 0.061, 5.872], [1.067, 1.28, 6.207], [8.879, 5.76, 11.605], [4.037, 5.784, 5.695], [10.129, 0.573, 5.872], [1.429, 8.218, 10.27], [3.575, 5.255, 8.624], [0.416, 9.106, 7.297], [4.897, 1.22, 12.105], [7.108, 8.424, 6.876], [7.838, 6.329, 12.728], [5.492, 5.781, 6.509], [1.964, 9.177, 6.747], [5.337, 6.214, 12.067], [3.759, 9.804, 13.536], [1.657, 3.068, 8.512], [7.347, 8.009, 8.435], [1.992, 1.532, 10.625], [8.21, 6.156, 10.156], [6.373, 9.893, 6.716], [0.717, 7.242, 14.276], [1.564, 3.754, 18.521], [0.013, 8.21, 11.088], [0.985, 2.749, 5.498], [1.237, 5.369, 5.624], [8.142, 1.968, 10.433], [6.233, 7.219, 6.243], [6.572, 4.59, 6.183], [0.334, 4.105, 6.195], [6.113, 8.134, 13.772], [6.668, 9.787, 18.039], [2.432, 8.135, 23.682], [0.669, 3.202, 25.497], [4.181, 7.021, 23.969], [5.927, 5.615, 23.483], [7.918, 1.554, 21.673], [4.008, 1.386, 21.831], [7.685, 0.395, 25.434], [5.7, 1.428, 17.467], [4.177, 3.206, 25.495], [0.676, 0.393, 25.44], [4.175, 1.77, 23.97], [7.62, 4.393, 21.578], [0.681, 7.019, 23.975], [9.384, 5.37, 21.382], [7.673, 3.204, 25.493], [10.469, 3.692, 16.53], [9.379, 6.575, 19.708], [8.897, 9.366, 20.077], [1.955, 9.6, 16.321], [9.424, 4.354, 25.07], [6.085, 3.42, 16.894], [6.125, 5.858, 21.197], [2.42, 0.358, 23.485], [9.52, 0.302, 21.399], [1.924, 6.855, 19.557], [7.698, 2.879, 20.186], [2.423, 4.353, 25.07], [2.431, 0.037, 21.418], [5.925, 2.886, 23.675], [0.223, 8.026, 20.15], [4.174, 5.645, 25.436], [0.671, 1.768, 23.968], [4.188, 8.454, 25.497], [8.667, 10.41, 18.33], [0.67, 6.842, 21.812], [5.926, 4.355, 25.064], [7.681, 8.454, 25.495], [5.932, 8.138, 23.673], [5.086, 9.133, 19.369], [6.188, 7.512, 19.855], [9.424, 5.614, 23.489], [2.431, 5.69, 21.184], [8.31, 2.463, 15.39], [9.434, 9.606, 25.066], [9.435, 8.136, 23.682], [5.62, 3.198, 20.709], [0.648, 1.581, 21.864], [4.338, 2.778, 18.39], [0.686, 8.451, 25.502], [2.92, 3.672, 20.717], [2.193, 7.823, 17.68], [0.778, 2.814, 20.214], [7.676, 1.77, 23.964], [5.934, 9.603, 25.065], [7.733, 6.836, 21.88], [7.506, 1.691, 18.469], [5.929, 0.362, 23.483], [7.672, 5.647, 25.442], [7.681, 7.021, 23.969], [4.178, 0.395, 25.438], [2.422, 2.882, 23.685], [9.43, 0.361, 23.479], [2.418, 5.61, 23.487], [9.448, 3.788, 19.925], [4.023, 8.399, 17.924], [4.21, 6.436, 21.812], [5.03, 0.734, 19.418], [0.675, 5.643, 25.447], [2.433, 9.604, 25.07], [2.014, 2.123, 16.339], [9.423, 2.888, 23.677], [3.211, 7.294, 15.472], [1.347, 6.023, 16.996], [1.117, 0.613, 16.008], [2.16, 6.35, 14.354], [0.739, 4.411, 21.461], [8.703, 0.15, 13.912], [9.834, 1.263, 19.641], [7.763, 7.108, 18.184], [4.119, 2.348, 20.214], [8.994, 4.162, 15.665], [7.568, 2.287, 12.986], [10.088, 0.621, 16.887], [2.33, 1.335, 19.856], [0.925, 8.99, 18.579], [9.537, 4.786, 14.183], [1.842, 4.631, 14.845], [3.654, 9.204, 20.75], [0.704, 0.518, 14.245], [6.831, 4.878, 19.134], [2.846, 6.154, 12.659], [1.859, 4.286, 16.86], [4.964, 9.294, 15.238], [8.916, 8.579, 17.453], [4.379, 0.257, 16.518], [8.29, 5.513, 16.579], [0.665, 9.512, 21.465], [3.609, 4.596, 16.816], [5.334, 4.801, 17.927], [5.765, 6.298, 17.09], [4.314, 5.363, 19.324]]}, "structure_after_r2SCAN": {"cell_angstrom": [10.5, 10.5, 31.0], "elements": "Si O Si O O O O O O Si O O Si O O O Si O O O Si O O O Si O O O O O Si O Si Si Si Si Si Si O O O O O Si Si O O O Si O O Si O Si Si O O Si O Si O O O O Si O O O O O Si O O O O Hf O O O O Hf O O Hf O Hf Hf O O O O O Hf O Hf O Hf O Hf Hf Hf O Hf O Hf O Hf O Hf O O Hf O O Hf O Hf O O O O O O Hf Hf Hf Hf O O O O Hf O O O O O O O O O Hf O O O O W W O O O Ce W W O O O O O O O O O O W Ce O O O O O W O O", "tags": "110101100111101110000000111110101111000111001001001010011001101110010001122221121222121211112112111212122211222112112211121112211222222211112212111111111111111111111111111111", "positions_angstrom": [[8.014, 0.934, 14.168], [6.728, 0.457, 15.008], [9.562, 9.841, 6.785], [10.422, 6.403, 11.464], [8.583, 8.67, 6.177], [9.255, 3.902, 11.525], [10.19, 1.317, 11.989], [3.155, 3.699, 8.34], [9.185, 4.072, 6.08], [4.067, 5.314, 11.69], [1.53, 0.126, 9.862], [10.734, 9.06, 12.047], [7.964, 7.558, 9.84], [2.905, 9.26, 8.073], [3.678, 9.528, 10.784], [5.952, 3.108, 10.364], [2.478, 9.318, 9.668], [1.441, 1.63, 7.776], [7.373, 2.01, 6.26], [2.531, 6.176, 7.79], [7.741, 3.559, 6.711], [5.068, 5.57, 8.07], [2.299, 7.861, 5.849], [6.284, 1.317, 8.531], [10.264, -0.117, 12.8], [1.27, 2.764, 10.079], [9.402, 8.311, 9.964], [4.079, 3.711, 11.975], [6.974, 7.928, 11.082], [8.574, 0.166, 7.802], [6.695, 6.986, 12.401], [7.752, 3.458, 8.367], [3.808, 0.013, 12.117], [7.067, 2.441, 9.416], [4.69, 2.455, 11.13], [8.896, 2.324, 11.727], [7.122, 0.737, 7.275], [2.515, 6.272, 6.172], [0.587, 4.054, 7.795], [2.431, 0.971, 12.11], [3.606, 1.857, 10.071], [3.561, 5.591, 10.188], [2.121, 0.061, 5.872], [1.067, 1.28, 6.207], [9.032, 5.508, 11.436], [4.037, 5.784, 5.695], [10.129, 0.573, 5.872], [1.577, 8.019, 10.073], [3.575, 5.255, 8.624], [0.416, 9.106, 7.297], [5.025, 1.125, 12.01], [7.108, 8.424, 6.876], [8.028, 6.054, 12.6], [5.492, 5.781, 6.509], [1.964, 9.177, 6.747], [5.479, 5.972, 12.027], [3.92, 9.737, 13.498], [1.657, 3.068, 8.512], [7.347, 8.009, 8.435], [2.096, 1.453, 10.588], [8.304, 5.954, 10.017], [6.373, 9.893, 6.716], [0.821, 6.756, 14.416], [2.36, 3.111, 18.097], [0.177, 7.917, 10.887], [0.985, 2.749, 5.498], [1.237, 5.369, 5.624], [8.226, 1.822, 10.347], [6.233, 7.219, 6.243], [6.572, 4.59, 6.183], [0.334, 4.105, 6.195], [6.34, 7.853, 13.711], [7.571, 9.338, 17.785], [3.345, 7.622, 23.41], [1.582, 2.688, 25.225], [5.094, 6.508, 23.697], [6.84, 5.102, 23.211], [8.826, 1.068, 21.422], [4.882, 0.981, 21.547], [8.598, -0.118, 25.162], [6.672, 1.02, 17.096], [5.09, 2.692, 25.223], [1.589, -0.12, 25.168], [5.088, 1.257, 23.698], [8.49, 3.966, 21.286], [1.594, 6.505, 23.703], [10.279, 4.894, 21.096], [8.586, 2.691, 25.221], [11.011, 3.037, 16.296], [10.206, 6.118, 19.453], [9.799, 8.886, 19.81], [2.758, 9.25, 15.908], [10.337, 3.841, 24.798], [7.292, 3.078, 16.506], [7.033, 5.461, 20.942], [3.333, -0.155, 23.213], [10.44, -0.193, 21.137], [2.707, 6.252, 19.288], [8.53, 2.399, 19.986], [3.336, 3.84, 24.798], [3.316, -0.416, 21.14], [6.838, 2.373, 23.403], [1.094, 7.535, 19.863], [5.087, 5.132, 25.164], [1.584, 1.255, 23.696], [5.1, 7.94, 25.225], [9.547, 9.97, 18.107], [1.537, 6.342, 21.539], [6.839, 3.842, 24.792], [8.594, 7.941, 25.223], [6.845, 7.625, 23.402], [5.902, 8.728, 18.934], [6.965, 7.111, 19.546], [10.337, 5.101, 23.217], [3.281, 5.169, 20.95], [8.915, 1.58, 15.334], [10.347, 9.093, 24.794], [10.348, 7.623, 23.41], [6.455, 2.804, 20.47], [1.574, 1.083, 21.572], [5.432, 2.436, 18.038], [1.599, 7.938, 25.23], [3.823, 3.251, 20.297], [3.032, 7.124, 17.442], [1.639, 2.333, 19.887], [8.59, 1.257, 23.692], [6.847, 9.09, 24.793], [8.634, 6.4, 21.604], [8.376, 1.264, 18.251], [6.842, -0.152, 23.211], [8.585, 5.134, 25.17], [8.594, 6.508, 23.697], [5.091, -0.118, 25.166], [3.335, 2.369, 23.413], [10.343, -0.152, 23.207], [3.33, 5.097, 23.215], [10.286, 3.299, 19.674], [4.841, 7.8, 17.557], [5.092, 5.916, 21.495], [5.975, 0.358, 19.192], [1.588, 5.13, 25.175], [3.346, 9.091, 24.798], [2.751, 1.663, 15.717], [10.336, 2.375, 23.405], [3.567, 6.918, 15.284], [2.054, 5.412, 16.602], [1.771, 0.155, 15.582], [2.31, 5.932, 14.392], [1.622, 3.889, 21.178], [8.839, -0.307, 13.535], [10.726, 0.778, 19.398], [8.582, 6.727, 17.878], [5.034, 1.85, 19.916], [9.292, 3.426, 15.858], [7.869, 2.006, 12.95], [11.022, 0.189, 16.791], [3.261, 0.877, 19.552], [1.816, 8.399, 18.228], [9.367, 4.083, 14.27], [2.169, 4.079, 14.472], [4.512, 8.792, 20.352], [0.872, 0.045, 14.017], [7.455, 4.5, 18.894], [2.958, 6.037, 12.653], [2.547, 3.588, 16.396], [5.164, 8.996, 15.125], [9.79, 8.171, 17.152], [5.141, -0.236, 16.762], [9.153, 4.962, 16.816], [1.587, 9.022, 21.149], [4.297, 3.944, 16.296], [6.088, 4.393, 17.604], [6.564, 5.793, 16.639], [4.918, 5.048, 18.724]]}, "run_times": ["melt and quench of 2 cells with the learned potential PET-MAD, 64 runs (174 atoms): 2,205 to 5,605 s each on 4 vCPUs (AMD EPYC, Intel Xeon).", "r²SCAN relaxation, 128 runs (174 atoms): 479 to 16,549 s each on 16 vCPUs (AMD EPYC, Intel Xeon).", "HSE06 single point, 4 runs (174 atoms): 662 to 1,140 s each on 16 vCPUs (AMD EPYC, Intel Xeon)."]}